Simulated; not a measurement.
{"material": "Ti₅Si₃ on GaN(10-10)", "family": "contacts to nitride semiconductors", "design": {"semiconductor": "GaN", "face": "(10-10)", "contact": "Ti5Si3"}, "name": "Ti₅Si₃ on GaN(10-10)", "semiconductor": "GaN", "semiconductor_face": "(10-10)", "contact": "Ti5Si3", "contact_structure": "Mn₅Si₃ type", "contact_space_group": "P6_3/mcm", "spin": "none, so any magnetic order is left out", "terminating_element": null, "segregated_element": null, "method": "Periodic cells of alternating semiconductor and contact, each with two interfaces and its own orientation of the contact, which takes the strain. The learned potential PET-MAD chose each cell's endings and arrangement. Our DFT code then relaxed all but the semiconductor's middle in r²SCAN (PAW, 480 eV). A barrier joins r²SCAN's Fermi level to the bulk's HSE06 band edges through the electrostatic potential in that middle, with spin–orbit coupling in the valence edge. It and the interface energy are means of the cell's two interfaces. The interface energy is against the bulk semiconductor and the strained contact, whose strain energy is the learned potential's, at the chemical potentials given, which are in the middle of any range that is left free, and against the pure element for any added atoms. That with no reservoir has each cell at the potentials that favour it least, of those that the two crystals allow. A relaxation has settled once its forces are under 0.12 eV/Å and the next step promises under 0.03 eV, or once they are under 0.35 eV/Å and two steps have gained under 0.03 eV.", "check_against_measurements": {"summary": "This method failed its comparison with measurements on such contacts. Against published electron barriers of 13 contacts on GaN and AlN, it was 1.16 eV off (root mean square), though studies of n-type and p-type layers differ by more than that among themselves. Within one study, the difference between two contacts was 1.00 eV off, which is worse than the 0.42 eV of predicting none. AlGaN₂, BN, most compounds and interface energies are unchecked. That comparison came before the search was made to favour stoichiometric faces, and a rerun of most of its cases was still worse than predicting none. The calculated gaps of GaN and AlN are 3.15 and 5.61 eV, against a measured 3.43 (Liu et al., MRS Proceedings) and 6.02 (Physical Review B 82, 075208, 2010). So these values are this method's, and aren't known to be a real contact's.", "properties": {}}, "notes": ["every interface is clean and at 0 K; the search lets the outer 3 to 4 Å of each crystal mix, which for a reactive metal can take up most or all of the contact, as that may be only 11 Å thick", "the search is short and can miss the lowest arrangement, and the barriers have no image lowering or band bending", "the k-mesh is shifted to leave out the zone's centre, so states at a band's very edge aren't sampled; a negative barrier means that the Fermi level lies in the band, and its size is rough", "VASP supplied the band edges' small steps from the k-mesh to the true extrema, and the spin–orbit shift", "in choosing the cells, any more or less N than a stoichiometric face has was priced at whichever end of the semiconductor's range of chemical potentials favours it least"], "caution": "Some of these results are doubtful; see the notes after them.", "electron_barrier_eV": 0.77, "hole_barrier_eV": 2.38, "hse06_band_gap_eV": 3.15, "interface_energy_J_per_m2": 0.67, "interface_energy_with_no_reservoir_J_per_m2": 1.46, "values_are": "means over the cells", "cells_without_a_result": 0, "barrier_standard_error_eV": 0.27, "barrier_standard_error_is": "from the 0.27 eV by which such a contact's cells usually scatter", "chemical_potentials_against_the_elements_eV": {"Ga": -0.65, "N": -0.65, "Ti": -0.65, "Si": -1.08}, "cells": [{"contact_face": "(11-20)", "contact_strains_percent": [1.6, -1.1], "area_angstrom2": 66.2, "formula": "Ga65N68Si18Ti37", "electron_barrier_eV": 0.77, "hole_barrier_eV": 2.38, "interface_energy_J_per_m2": 0.67, "rough_electron_barriers_at_the_semiconductors_upper_and_lower_faces_from_the_field_in_its_middle_eV": [0.93, 0.61], "k_mesh": [6, 2, 1], "largest_force_eV_per_angstrom": 0.082, "relaxation_settled": true, "thickest_mixed_layer_angstrom": 2.4, "contact_atoms": 55, "contact_atoms_over_3.6_angstrom_from_the_semiconductors": 26, "structure_from_the_learned_potential": {"lattice_angstrom": [[0.0, 5.194, 0.0], [-12.754, 0.0, 0.0], [-2.425, -0.222, 36.063]], "species": ["Ti", "Si", "Ti", "Si", "Si", "Ti", "Si", "Si", "Ti", "Ti", "Si", "Ti", "N", "Ti", "Ga", "Ti", "Ga", "N", "N", "N", "Ti", "Ti", "N", "Ga", "N", "N", "Ga", "N", "Ga", "N", "Ga", "N", "Ga", "N", "Ga", "Ga", "N", "N", "N", "N", "N", "Ga", "Ga", "Ga", "Ga", "Ga", "N", "Ga", "N", "Ga", "N", "Ga", "N", "Ga", "N", "Ga", "N", "Ga", "N", "Ga", "N", "Ga", "N", "Ga", "N", "Ga", "N", "Ga", "N", "Ga", "N", "Ga", "N", "Ga", "N", "Ga", "N", "Ga", "N", "Ga", "N", "Ga", "N", "Ga", "N", "Ga", "N", "Ga", "N", "Ga", "N", "Ga", "N", "Ga", "N", "Ga", "N", "Ga", "N", "Ga", "N", "Ga", "N", "Ga", "N", "Ga", "N", "Ga", "N", "Ga", "Ga", "Ga", "Ga", "N", "N", "N", "N", "N", "N", "Ga", "Ga", "N", "Ga", "Ga", "N", "Ga", "Ga", "N", "Ga", "N", "N", "N", "Ga", "Ga", "Ga", "N", "N", "N", "Ga", "N", "Ga", "N", "Ga", "Ti", "Ga", "N", "Ga", "N", "Ga", "Ti", "Ti", "N", "Ti", "Ti", "Ti", "Ti", "Ti", "Ti", "Si", "Si", "Si", "Ti", "Ti", "Si", "Si", "Ti", "Ti", "Si", "Ti", "Ti", "Ti", "Ti", "Si", "Ti", "Ti", "Si", "Si", "Ti", "Ti", "Si", "Si", "Ti", "Ti", "Si", "Ti", "Ti", "Ti", "Ti"], "cartesian_positions_angstrom": [[-3.855, 0.628, -14.18], [-8.636, 3.261, -14.004], [-0.77, 0.712, -13.848], [-12.584, 3.278, -13.428], [-4.688, 3.286, -13.423], [-8.554, 0.659, -13.055], [-6.039, 0.652, -12.588], [-11.048, 0.67, -12.57], [-2.177, 3.721, -12.497], [-10.305, 3.26, -12.071], [-2.803, 1.214, -12.069], [-7.008, 3.253, -12.019], [-1.177, 0.239, -11.871], [-0.237, 1.928, -11.371], [-8.011, 5.262, -10.364], [-4.876, 5.181, -10.333], [-11.103, 0.05, -10.141], [-11.108, 3.244, -10.161], [-1.484, 3.214, -10.127], [-4.947, 3.295, -10.088], [-1.631, 5.139, -10.001], [-3.27, 2.573, -9.41], [-6.387, 0.616, -9.236], [-9.382, 2.581, -9.258], [-12.715, 0.746, -9.226], [-9.542, 0.634, -9.2], [-6.58, 2.595, -9.221], [-3.299, 0.614, -9.131], [-12.592, 2.713, -9.0], [-3.193, 3.195, -7.47], [-6.39, 5.171, -7.383], [-9.547, 3.234, -7.408], [-9.538, 5.19, -7.368], [-6.403, 3.217, -7.376], [-3.236, 5.162, -7.294], [-12.734, 0.06, -7.282], [-12.735, 3.302, -7.256], [-1.614, 0.642, -6.448], [-11.132, 0.66, -6.439], [-7.964, 0.632, -6.447], [-4.81, 0.618, -6.434], [-4.808, 2.573, -6.466], [-1.631, 2.599, -6.432], [-7.971, 2.587, -6.425], [-11.096, 2.61, -6.401], [-4.792, -0.008, -4.581], [-4.779, 3.228, -4.636], [-1.596, 0.001, -4.574], [-1.6, 3.24, -4.619], [-11.151, 0.007, -4.577], [-11.153, 3.248, -4.598], [-7.968, -0.001, -4.594], [-7.975, 3.236, -4.609], [-6.377, 2.599, -3.682], [-6.377, 0.642, -3.682], [-3.188, 2.599, -3.682], [-3.188, 0.642, -3.682], [0.0, 2.599, -3.682], [0.0, 0.642, -3.682], [-9.565, 2.599, -3.682], [-9.565, 0.642, -3.682], [-3.188, 0.002, -1.841], [-3.188, 3.239, -1.841], [0.0, 0.002, -1.841], [0.0, 3.239, -1.841], [-9.565, 0.002, -1.841], [-9.565, 3.239, -1.841], [-6.377, 0.002, -1.841], [-6.377, 3.239, -1.841], [-4.783, 2.599, -0.92], [-4.783, 0.642, -0.92], [-1.594, 2.599, -0.92], [-1.594, 0.642, -0.92], [-11.16, 2.599, -0.92], [-11.16, 0.642, -0.92], [-7.971, 2.599, -0.92], [-7.971, 0.642, -0.92], [-1.594, 0.002, 0.92], [-1.594, 3.239, 0.92], [-11.16, 0.002, 0.92], [-11.16, 3.239, 0.92], [-7.971, 0.002, 0.92], [-7.971, 3.239, 0.92], [-4.783, 0.002, 0.92], [-4.783, 3.239, 0.92], [-3.188, 2.599, 1.841], [-3.188, 0.642, 1.841], [0.0, 2.599, 1.841], [0.0, 0.642, 1.841], [-9.565, 2.599, 1.841], [-9.565, 0.642, 1.841], [-6.377, 2.599, 1.841], [-6.377, 0.642, 1.841], [0.0, 0.002, 3.682], [0.0, 3.239, 3.682], [-9.565, 0.002, 3.682], [-9.565, 3.239, 3.682], [-6.377, 0.002, 3.682], [-6.377, 3.239, 3.682], [-3.188, 0.002, 3.682], [-3.188, 3.239, 3.682], [-1.594, 2.598, 4.588], [-1.594, 0.642, 4.607], [-11.161, 2.599, 4.596], [-11.163, 0.64, 4.616], [-7.969, 2.597, 4.579], [-7.971, 0.644, 4.595], [-4.78, 2.6, 4.597], [-4.782, 0.643, 4.6], [-7.963, 5.196, 6.416], [-4.775, 5.196, 6.424], [-1.597, 5.198, 6.437], [-11.174, 5.198, 6.452], [-7.966, 3.243, 6.418], [-1.592, 3.243, 6.431], [-4.774, 3.239, 6.45], [-11.167, 3.237, 6.453], [-6.37, 0.646, 7.34], [-9.555, 0.644, 7.346], [-9.549, 2.597, 7.317], [-6.385, 2.6, 7.334], [-3.192, 0.644, 7.365], [-0.017, 2.596, 7.348], [-3.168, 2.6, 7.351], [-0.021, 0.64, 7.4], [-9.532, 5.195, 9.158], [-6.344, 5.196, 9.16], [-9.532, 3.251, 9.163], [-3.21, 5.196, 9.191], [-6.396, 3.247, 9.184], [-0.028, 3.249, 9.208], [-3.143, 3.244, 9.206], [-0.05, 5.199, 9.247], [-11.159, 2.622, 10.002], [-4.776, 2.584, 10.007], [-11.154, 0.642, 10.046], [-7.93, 0.677, 10.072], [-4.793, 0.644, 10.135], [-7.981, 2.644, 10.156], [-1.658, 0.665, 10.181], [-1.562, 2.636, 10.208], [-4.749, 3.23, 11.795], [-7.676, 0.228, 11.922], [-10.78, 0.56, 11.972], [-2.195, 0.348, 12.033], [-7.994, 3.213, 12.08], [-4.828, 0.155, 12.101], [-1.436, 3.102, 12.146], [-10.69, 3.158, 12.299], [-3.222, 3.058, 12.918], [-6.273, 3.106, 12.925], [-11.99, 0.457, 13.354], [-0.624, 1.779, 13.646], [-0.592, 4.302, 13.669], [-8.83, 1.785, 13.7], [-8.907, 4.317, 13.79], [-3.157, 0.453, 14.524], [-6.326, 0.468, 14.534], [-11.103, 3.022, 14.64], [-2.263, 3.05, 15.27], [-7.22, 3.042, 15.253], [-11.166, 0.441, 15.304], [-4.741, 3.056, 15.651], [-0.905, 0.46, 16.001], [-8.648, 0.486, 15.973], [-12.733, 3.053, 16.54], [-9.538, 3.06, 16.562], [-4.75, 0.459, 16.586], [-6.899, 4.356, 17.426], [-2.628, 4.363, 17.494], [-2.625, 1.759, 17.497], [-6.884, 1.758, 17.443], [-4.76, 3.068, 18.265], [-9.581, 0.451, 18.354], [-12.703, 0.468, 18.402], [-0.88, 3.068, 18.961], [-8.626, 3.048, 18.942], [-4.764, 0.474, 19.259], [-11.124, 3.055, 19.386], [-2.258, 0.466, 19.769], [-7.288, 0.446, 19.642], [-6.338, 3.034, 20.228], [-3.225, 3.094, 20.29], [-11.091, 0.461, 20.403], [-0.482, 4.35, 21.24], [-8.944, 4.343, 21.229], [-8.912, 1.744, 21.259], [-0.476, 1.763, 21.214]]}, "structure_relaxed_in_r2scan": {"lattice_angstrom": [[0.0, 5.194, 0.0], [-12.754, 0.0, 0.0], [-2.354, -0.253, 36.013]], "species": ["Ti", "Si", "Ti", "Si", "Si", "Ti", "Si", "Si", "Ti", "Ti", "Si", "Ti", "N", "Ti", "Ga", "Ti", "Ga", "N", "N", "N", "Ti", "Ti", "N", "Ga", "N", "N", "Ga", "N", "Ga", "N", "Ga", "N", "Ga", "N", "Ga", "Ga", "N", "N", "N", "N", "N", "Ga", "Ga", "Ga", "Ga", "Ga", "N", "Ga", "N", "Ga", "N", "Ga", "N", "Ga", "N", "Ga", "N", "Ga", "N", "Ga", "N", "Ga", "N", "Ga", "N", "Ga", "N", "Ga", "N", "Ga", "N", "Ga", "N", "Ga", "N", "Ga", "N", "Ga", "N", "Ga", "N", "Ga", "N", "Ga", "N", "Ga", "N", "Ga", "N", "Ga", "N", "Ga", "N", "Ga", "N", "Ga", "N", "Ga", "N", "Ga", "N", "Ga", "N", "Ga", "N", "Ga", "N", "Ga", "N", "Ga", "Ga", "Ga", "Ga", "N", "N", "N", "N", "N", "N", "Ga", "Ga", "N", "Ga", "Ga", "N", "Ga", "Ga", "N", "Ga", "N", "N", "N", "Ga", "Ga", "Ga", "N", "N", "N", "Ga", "N", "Ga", "N", "Ga", "Ti", "Ga", "N", "Ga", "N", "Ga", "Ti", "Ti", "N", "Ti", "Ti", "Ti", "Ti", "Ti", "Ti", "Si", "Si", "Si", "Ti", "Ti", "Si", "Si", "Ti", "Ti", "Si", "Ti", "Ti", "Ti", "Ti", "Si", "Ti", "Ti", "Si", "Si", "Ti", "Ti", "Si", "Si", "Ti", "Ti", "Si", "Ti", "Ti", "Ti", "Ti"], "cartesian_positions_angstrom": [[-4.056, 0.705, -14.05], [-8.762, 3.241, -13.958], [-0.928, 0.792, -13.87], [-12.693, 3.348, -13.399], [-4.82, 3.388, -13.341], [-8.729, 0.659, -13.025], [-6.245, 0.622, -12.502], [-11.222, 0.67, -12.568], [-2.32, 3.853, -12.547], [-10.458, 3.248, -12.035], [-2.881, 1.365, -12.011], [-7.139, 3.218, -11.952], [-1.306, 0.325, -11.9], [-0.374, 2.007, -11.303], [-7.966, 5.322, -10.342], [-4.803, 5.128, -10.417], [-11.104, 0.092, -10.159], [-11.086, 3.267, -10.126], [-1.403, 3.256, -9.976], [-5.018, 3.284, -10.08], [-1.697, 5.122, -10.039], [-3.28, 2.591, -9.514], [-6.367, 0.591, -9.216], [-9.326, 2.613, -9.312], [-12.736, 0.748, -9.217], [-9.535, 0.664, -9.195], [-6.546, 2.548, -9.17], [-3.302, 0.657, -9.124], [-12.553, 2.714, -8.957], [-3.194, 3.202, -7.453], [-6.381, 5.164, -7.391], [-9.53, 3.244, -7.405], [-9.534, 5.2, -7.382], [-6.394, 3.212, -7.335], [-3.235, 5.16, -7.324], [-12.738, 0.07, -7.315], [-12.712, 3.311, -7.211], [-1.609, 0.651, -6.444], [-11.13, 0.668, -6.434], [-7.962, 0.635, -6.437], [-4.805, 0.621, -6.424], [-4.778, 2.575, -6.475], [-1.638, 2.61, -6.451], [-7.969, 2.589, -6.425], [-11.078, 2.619, -6.403], [-4.79, -0.01, -4.594], [-4.779, 3.227, -4.616], [-1.597, 0.003, -4.595], [-1.6, 3.24, -4.605], [-11.153, 0.008, -4.592], [-11.146, 3.25, -4.58], [-7.968, -0.001, -4.603], [-7.976, 3.238, -4.591], [-6.377, 2.599, -3.682], [-6.377, 0.642, -3.682], [-3.188, 2.599, -3.682], [-3.188, 0.642, -3.682], [0.0, 2.599, -3.682], [0.0, 0.642, -3.682], [-9.565, 2.599, -3.682], [-9.565, 0.642, -3.682], [-3.188, 0.002, -1.841], [-3.188, 3.239, -1.841], [0.0, 0.002, -1.841], [0.0, 3.239, -1.841], [-9.565, 0.002, -1.841], [-9.565, 3.239, -1.841], [-6.377, 0.002, -1.841], [-6.377, 3.239, -1.841], [-4.783, 2.599, -0.92], [-4.783, 0.642, -0.92], [-1.594, 2.599, -0.92], [-1.594, 0.642, -0.92], [-11.16, 2.599, -0.92], [-11.16, 0.642, -0.92], [-7.971, 2.599, -0.92], [-7.971, 0.642, -0.92], [-1.594, 0.002, 0.92], [-1.594, 3.239, 0.92], [-11.16, 0.002, 0.92], [-11.16, 3.239, 0.92], [-7.971, 0.002, 0.92], [-7.971, 3.239, 0.92], [-4.783, 0.002, 0.92], [-4.783, 3.239, 0.92], [-3.188, 2.599, 1.841], [-3.188, 0.642, 1.841], [0.0, 2.599, 1.841], [0.0, 0.642, 1.841], [-9.565, 2.599, 1.841], [-9.565, 0.642, 1.841], [-6.377, 2.599, 1.841], [-6.377, 0.642, 1.841], [0.0, 0.002, 3.682], [0.0, 3.239, 3.682], [-9.565, 0.002, 3.682], [-9.565, 3.239, 3.682], [-6.377, 0.002, 3.682], [-6.377, 3.239, 3.682], [-3.188, 0.002, 3.682], [-3.188, 3.239, 3.682], [-1.593, 2.597, 4.596], [-1.593, 0.642, 4.598], [-11.161, 2.598, 4.607], [-11.162, 0.64, 4.61], [-7.971, 2.596, 4.589], [-7.972, 0.644, 4.588], [-4.781, 2.599, 4.6], [-4.781, 0.644, 4.585], [-7.97, 5.195, 6.426], [-4.776, 5.196, 6.421], [-1.591, 5.196, 6.442], [-11.169, 5.196, 6.462], [-7.972, 3.242, 6.415], [-1.585, 3.241, 6.426], [-4.776, 3.24, 6.438], [-11.164, 3.236, 6.45], [-6.368, 0.647, 7.319], [-9.556, 0.642, 7.352], [-9.553, 2.595, 7.342], [-6.388, 2.6, 7.336], [-3.192, 0.645, 7.341], [-0.01, 2.593, 7.365], [-3.169, 2.599, 7.348], [-0.016, 0.637, 7.39], [-9.536, 5.197, 9.196], [-6.344, 5.201, 9.158], [-9.542, 3.25, 9.171], [-3.212, 5.199, 9.185], [-6.4, 3.252, 9.165], [-0.018, 3.244, 9.206], [-3.148, 3.248, 9.179], [-0.038, 5.196, 9.259], [-11.154, 2.61, 10.053], [-4.779, 2.584, 9.994], [-11.157, 0.637, 10.07], [-7.914, 0.674, 10.062], [-4.79, 0.649, 10.108], [-7.981, 2.638, 10.157], [-1.659, 0.661, 10.146], [-1.577, 2.626, 10.189], [-4.761, 3.235, 11.769], [-7.659, 0.252, 11.937], [-10.842, 0.54, 12.048], [-2.109, 0.281, 12.024], [-8.002, 3.186, 12.066], [-4.791, 0.172, 12.101], [-1.502, 3.152, 12.096], [-10.815, 3.156, 12.343], [-3.258, 3.04, 12.92], [-6.28, 3.06, 12.909], [-11.956, 0.48, 13.535], [-0.648, 1.785, 13.62], [-0.562, 4.296, 13.675], [-8.842, 1.778, 13.686], [-8.912, 4.322, 13.758], [-3.202, 0.453, 14.518], [-6.329, 0.456, 14.504], [-11.123, 3.026, 14.649], [-2.28, 3.045, 15.243], [-7.233, 3.045, 15.227], [-11.179, 0.453, 15.38], [-4.766, 3.074, 15.669], [-0.957, 0.466, 15.985], [-8.658, 0.478, 15.974], [-12.754, 3.062, 16.543], [-9.551, 3.061, 16.554], [-4.782, 0.482, 16.583], [-6.916, 4.354, 17.436], [-2.667, 4.355, 17.475], [-2.649, 1.762, 17.496], [-6.924, 1.763, 17.452], [-4.792, 3.045, 18.283], [-9.6, 0.462, 18.354], [-12.735, 0.478, 18.387], [-0.896, 3.082, 18.94], [-8.652, 3.059, 18.946], [-4.792, 0.466, 19.265], [-11.15, 3.083, 19.388], [-2.282, 0.438, 19.744], [-7.317, 0.45, 19.665], [-6.369, 3.065, 20.26], [-3.211, 3.062, 20.265], [-11.135, 0.51, 20.387], [-0.499, 4.344, 21.237], [-9.02, 4.35, 21.236], [-8.948, 1.754, 21.281], [-0.55, 1.755, 21.219]]}}], "notes_on_the_results": {"notes": ["in cell 1 one or more of the contact's atoms have at least four N neighbours, as in their nitride, which the mixed layer's thickness can miss; the barrier is that of this reacted interface", "in its cell the two crystals have mixed, so the interface isn't abrupt: the barrier there is that of the mixed layer found, and not of the contact's own crystal and face, and the interface energy includes the heat of that reaction, as far as this thin cell and short search let it go", "the search could add or remove atoms at the chemical potentials given, as if from a reservoir, and the interface energy includes what that gained; had the two crystals been their only source, with pure elements left over, the same cells would give 1.46 J/m², or less if those elements reacted in turn"]}, "run_times": ["structure search with the learned potential PET-MAD (188 atoms): 821 s on 16 vCPUs (AMD EPYC).", "r²SCAN relaxation in our DFT code (188 atoms): 1,102 s on 16 vCPUs (Intel Xeon).", "r²SCAN single point in our DFT code (188 atoms): 931 s on 16 vCPUs (AMD EPYC)."]}